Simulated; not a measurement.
{"formula": "Ni5GaS", "space_group": "P4/mmm", "property": "orbital make-up of the electronic states", "method": {"name": "r²SCAN, with Löwdin's projections of the states", "program": "our DFT code", "known_error": "In our tests on 61 crystals, our DFT code and VASP agreed within 0.05 eV on a centre and 1 point on a share nine times in ten, but another choice of orbitals often changes a share by 10 to 60% of itself, and typically moves a centre by 0.1 eV, or by 0.3 for an early metal's d and 0.7 for a metal's p."}, "notes": ["Our DFT code projects the states on free atoms' orbitals, made orthogonal by Löwdin's method, and our own script averages over energy, so counts and shares are approximate.", "A shell's centre is the mean energy of the middle 80% of its filled states, over all its element's atoms, and its marks are the means around their 10% and 90% points. Its count includes its share of the bonds, so a formally empty shell has one too.", "Energies are from the Fermi level, and states are counted down to −12 eV, or −17 for Ga 4s, Ga 4p and S 3p. A shell may have gaps between its marks, so its centre is a mean and needn't be a level. Weight in a distant band can pull a mark far out, and the centre too.", "Densities of states are of both spins, and are converged to about 5%, except beside narrow peaks and in dips. Those at the Fermi level are averaged over about 0.1 eV, so beside a steep edge they take in its tail.", "The rest of the states lies in shells that aren't named, such as most elements' outer s, or in no orbital, as between the atoms. Most metals' empty p shells aren't projected on, so their neighbours' counts and shares take in part of that weight."], "values": {"filled_shells": {"Ni 3d": {"electrons_per_atom": 8.9, "centre_eV": -2.27, "lower_mark_eV": -4.2, "upper_mark_eV": -1.0}, "Ga 4s": {"electrons_per_atom": 1.3, "centre_eV": -8.07, "lower_mark_eV": -10.0, "upper_mark_eV": -3.7}, "Ga 4p": {"electrons_per_atom": 2.6, "centre_eV": -4.45, "lower_mark_eV": -7.5, "upper_mark_eV": -2.3}, "S 3p": {"electrons_per_atom": 4.6, "centre_eV": -7.36, "lower_mark_eV": -8.7, "upper_mark_eV": -3.2}}, "states_at_the_fermi_level_per_eV_per_atom": 0.55, "mean_states_per_eV_per_atom_in_ranges_from_the_fermi_level": {"−1.5 to 0 eV": 1.3, "−0.3 to 0 eV": 0.41, "0 to 0.3 eV": 0.73, "0 to 1.5 eV": 0.48}, "shares_at_the_fermi_level_percent": {"Ni 3d": 77, "S 3p": 9, "Ga 4p": 7, "the rest": 8}, "states_at_the_fermi_level_per_eV_per_atom_of_its_element": {"Ni 3d": 0.6, "Ga 4s": 0.019, "Ga 4p": 0.25, "S 3p": 0.33}}, "structure": {"cell": {"a": 3.575, "c": 6.195}, "sites": [["Ni", "1a", 0, 0, 0], ["Ni", "4i", 0, 0.5, 0.2856], ["Ga", "1c", 0.5, 0.5, 0], ["S", "1b", 0, 0, 0.5]], "relaxed_in": "r²SCAN", "starting_structure": "a calculated one, made by putting other elements into a structure from the Materials Project or the Crystallography Open Database and relaxing it with the learned potential PET-OMat"}, "ground_state": {"method": "r²SCAN", "program": "our DFT code", "energy_above_hull_meV_per_atom": 16, "magnetic_order": "none"}, "notes_on_the_results": {"notes": ["Within 1.5 eV of the Fermi level the density of states, per eV and atom and averaged over about 0.1 eV, is highest (3.39) at −1.40 eV. It stays above half of that from −2.03 to −1.12 eV, which reaches beyond those 1.5 eV. Within 1.5 eV of the Fermi level it is lowest (0.22) at −0.40 eV."]}, "run_times": {"this_property": ["Our DFT code, r²SCAN single point with density of states (7 atoms, 600 k-points, 3,564-point k-mesh for the density of states): 45 s on 4 vCPUs (AMD EPYC)."]}}